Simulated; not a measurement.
{"formula": "Hf2NiN", "space_group": "Cmcm", "property": "relaxed structure and formation energy", "method": {"name": "r²SCAN", "program": "dft", "known_error": "On compounds other than oxides and halides in our tests, it missed measured formation enthalpies by 0.06 eV per atom and volumes by 1.6% on average. Its competing phases and elements may have used any of our builds. Put on one zero, their energies agreed within 0.13 meV per atom in nine of ten, but about one magnetic run in fifty ended in another state."}, "notes": ["A learned potential took the relaxation's first steps, and DFT finished it. No distortion of lower symmetry was looked for, except any that an order of spins or orbitals brings, so the crystal may be unstable against one.", "The values with spin–orbit coupling rest on a further run, with no atom moved. All the others leave it out.", "The hull is built from a list of measured and predicted phases of these elements, in the same method. Most of those were relaxed by a learned potential and then loosely by DFT, which in a few left the potential's cell as it was.", "In our tests the cohesive energies of 22 transition metals missed by 0.4 eV per atom on average, and a compound carries its elements' errors in proportion.", "The states at the Fermi level are averaged over about 0.1 eV.", "A label such as Hf1 counts that element's sites, in the structure's order.", "The formation energy is relative to hcp Hf, ferromagnetic fcc Ni and N₂ molecules.", "Our list of phases has no other structure of this formula, so none was compared."], "structure": {"cell": {"a": 3.186, "b": 15.847, "c": 4.419}, "sites": [["Hf", "4c", 0, 0.0895, 0.25], ["Hf", "4c", 0, 0.2959, 0.25], ["Ni", "4c", 0, 0.4601, 0.25], ["N", "4c", 0, 0.6976, 0.25]], "relaxed_in": "r²SCAN", "before_relaxation": {"source": "a calculated one, made by putting other elements into a structure from the Materials Project or the Crystallography Open Database and relaxing it with the learned potential PET-OMat", "space_group": "Cmcm", "cell": {"a": 3.196, "b": 15.869, "c": 4.44}, "sites": [["Hf", "4c", 0, 0.0904, 0.25], ["Hf", "4c", 0, 0.2943, 0.25], ["Ni", "4c", 0, 0.4599, 0.25], ["N", "4c", 0, 0.6966, 0.25]]}}, "values": {"formation_energy_eV_per_atom": -1.125, "energy_above_hull_meV_per_atom": 91, "cohesive_energy_eV_per_atom": 6.67, "band_gap_eV": 0.0, "states_at_fermi_level_per_eV_per_atom": 0.52, "unenhanced_sommerfeld_coefficient_mJ_per_K2_per_mol_of_atoms": 1.22, "density_g_per_cm3": 12.79, "volume_Å3_per_atom": 13.94, "magnetic_order": "none", "formation_energy_with_spin_orbit_eV_per_atom": -1.127, "band_gap_with_spin_orbit_eV": 0.0, "states_at_fermi_level_with_spin_orbit_per_eV_per_atom": 0.53, "dimensions_of_bonding": 3, "is_polar": false, "nearest_neighbours_Å": {"Hf–N": 2.21, "Ni–Ni": 2.55}, "neighbours": {"Hf1": "2 N at 2.34 Å (86° apart), 6 Ni (2 at 2.60 and 4 at 2.83 Å) and 7 Hf (2 at 3.19 and 5 at 3.27 Å)", "Hf2": "4 N (2 at 2.21 and 2 at 2.23 Å), 1 Ni at 2.60 Å and 11 Hf (4 at 3.09, 2 at 3.19 and 5 at 3.27 Å)", "Ni": "4 Ni (2 at 2.55 and 2 at 3.19 Å) and 7 Hf (3 at 2.60 and 4 at 2.83 Å)", "N": "6 Hf (2 at 2.21, 2 at 2.23 and 2 at 2.34 Å) [NHf₆ octahedron, angles 86 to 92°]"}, "lowest_mixture_of_other_formulas": [{"formula": "Hf4NiN2", "space_group": "Cmcm", "share_of_atoms": 0.7, "formation_energy_eV_per_atom": -1.32, "structure_is_from": "Alexandria"}, {"formula": "HfNi3", "space_group": "R-3m", "share_of_atoms": 0.2, "formation_energy_eV_per_atom": -0.498, "structure_is_from": "the Materials Project"}, {"formula": "HfN", "space_group": "P6_3/mmc", "share_of_atoms": 0.1, "formation_energy_eV_per_atom": -1.918, "structure_is_from": "OQMD"}], "energy_above_that_mixture_meV_per_atom": 91}, "notes_on_the_results": {"notes": ["Through its 2 N, Hf1 shares an edge with 1 Hf, and corners with 8 Hf (Hf–N–Hf 86 to 177°). Through its 4 N, Hf2 shares edges with 5 Hf, and corners with 10 Hf (Hf–N–Hf 91 to 177°). That count leaves out Ni.", "The HfN in the mixture lies 39 meV per atom below a measured form, which is in space group Fm-3m (COD 1539063).", "No lower state came from starting with parallel or opposed spins."]}, "run_times": {"relaxation_and_ground_state": ["r²SCAN single point, 12 runs: from 7 s (8 atoms, 80 k-points, spin-polarised) to 1.9 min (16 atoms, 160 k-points, spin-polarised, light settings) on 4 vCPUs, summing to 5.8 min.", "r²SCAN relaxation (8 atoms, 336 k-points, 5 steps): 44 s on 4 vCPUs (Intel Xeon Platinum 8124M).", "r²SCAN single point with band energies (8 atoms, 400 k-points, bands at 319 k-points): 65 s on 4 vCPUs (Intel Xeon Platinum 8488C).", "r²SCAN single point with density of states (8 atoms, 200 k-points, 1,600-point k-mesh for the density of states): 36 s on 4 vCPUs (Intel Xeon Platinum 8375C).", "r²SCAN+SOC single point with density of states (8 atoms, 200 k-points, 1,600-point k-mesh for the density of states): 32 s on 16 vCPUs (Intel Xeon).", "Together these used 41 vCPU-minutes."]}}